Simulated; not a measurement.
{"formula": "Ba3WP4", "space_group": "Pbca", "property": "relaxed structure and formation energy", "method": {"name": "r²SCAN+rVV10", "program": "dft"}, "notes": ["A learned potential took the relaxation's first steps, and DFT finished it. No distortion of lower symmetry was looked for, except any that an order of spins or orbitals brings, so the crystal may be unstable against one.", "The values with spin–orbit coupling rest on a further run, with no atom moved. All the others leave it out.", "The hull is built from a list of measured and predicted phases of these elements, in the same method. Most of those were relaxed by a learned potential and then loosely by DFT, which in a few left the potential's cell as it was.", "In our tests the cohesive energies of 22 transition metals missed by 0.4 eV per atom on average, and a compound carries its elements' errors in proportion.", "A label such as Ba1 counts that element's sites, in the structure's order.", "The formation energy is relative to bcc Ba, bcc W and black P (measured enthalpies usually start from red P or else from white P, which lies higher).", "Our list of phases has no other structure of this formula, so none was compared."], "caution": "Some of these results are doubtful; see the notes after them.", "structure": {"cell": {"a": 11.834, "b": 13.58, "c": 12.732}, "sites": [["Ba", "8c", 0.0229, 0.1093, 0.1401], ["Ba", "8c", 0.1349, 0.6562, 0.0206], ["Ba", "8c", 0.1973, 0.102, 0.7185], ["W", "8c", 0.1906, 0.1051, 0.3999], ["P", "8c", 0.054, 0.5047, 0.8473], ["P", "8c", 0.1173, 0.2272, 0.4993], ["P", "8c", 0.1808, 0.5238, 0.5014], ["P", "8c", 0.2187, 0.6706, 0.2574]], "relaxed_in": "r²SCAN+rVV10", "before_relaxation": {"source": "a guess, made by putting other elements into another crystal's structure, and relaxing or resizing it with learned potentials", "space_group": "Pbca", "cell": {"a": 11.806, "b": 13.795, "c": 12.857}, "sites": [["Ba", "8c", 0.0225, 0.11, 0.1393], ["Ba", "8c", 0.1342, 0.6544, 0.0203], ["Ba", "8c", 0.2035, 0.0973, 0.713], ["W", "8c", 0.189, 0.105, 0.4014], ["P", "8c", 0.0516, 0.502, 0.8483], ["P", "8c", 0.119, 0.2221, 0.5068], ["P", "8c", 0.1812, 0.5197, 0.4967], ["P", "8c", 0.2221, 0.6731, 0.2606]]}}, "values": {"formation_energy_eV_per_atom": -1.045, "energy_above_hull_meV_per_atom": 0, "cohesive_energy_eV_per_atom": 4.7, "band_gap_eV": 1.07, "gap_is_direct": false, "least_direct_gap_eV": 1.08, "density_g_per_cm3": 4.67, "volume_Å3_per_atom": 31.97, "magnetic_order": "none", "formation_energy_with_spin_orbit_eV_per_atom": -1.039, "band_gap_with_spin_orbit_eV": 1.06, "least_direct_gap_with_spin_orbit_eV": 1.07, "dimensions_of_bonding": 3, "is_polar": false, "nearest_neighbours_Å": {"W–P": 2.26, "Ba–P": 3.06}, "neighbours": {"Ba1": "6 P at 3.06 to 3.50 Å", "Ba2": "6 P at 3.15 to 3.55 Å [1 more P at 4.21 Å]", "Ba3": "7 P at 3.28 to 3.99 Å and 1 W at 3.87 Å [1 more P at 4.37 Å]", "W": "4 P at 2.26 to 2.30 Å [WP₄ tetrahedron]", "P1 and P4": "1 W at 2.29 to 2.30 Å and 5 Ba at 3.08 to 3.74 Å", "P2": "1 W at 2.26 Å and 4 Ba at 3.06 to 3.40 Å", "P3": "1 W at 2.28 Å and 5 Ba (4 at 3.14 to 3.29 and 1 at 3.99 Å)"}, "shortest_distances_of_other_pairs_Å": {"Ba–W": 3.86}, "lowest_mixture_of_other_formulas": [{"formula": "Ba5P4", "space_group": "Cmce", "share_of_atoms": 0.422, "formation_energy_eV_per_atom": -1.291, "structure_is_from": "the Materials Project"}, {"formula": "Ba3P4", "space_group": "Fdd2", "share_of_atoms": 0.328, "formation_energy_eV_per_atom": -1.186, "structure_is_from": "the Materials Project"}, {"formula": "WP", "space_group": "P-6m2", "share_of_atoms": 0.25, "formation_energy_eV_per_atom": -0.44, "structure_is_by_analogy": true}], "energy_above_that_mixture_meV_per_atom": -1}, "notes_on_the_results": {"notes": ["Through its 6 P, Ba1 shares faces with 3 Ba, edges with 3 Ba and 2 W, and corners with 8 Ba (Ba–P–Ba 86 to 164°) and 2 W. Through its 6 P, Ba2 shares faces with 2 Ba, edges with 5 Ba and 2 W, and corners with 6 Ba (Ba–P–Ba 86 to 170°) and 2 W. Through its 7 P, Ba3 shares faces with 3 Ba and 1 W, edges with 4 Ba and 1 W, and corners with 10 Ba and 2 W. Through its 4 P, W shares a face with 1 Ba, edges with 5 Ba, and corners with 6 Ba.", "The relaxed crystal is itself among the listed phases, one built by analogy with a form of Ba₃WN₄.", "No moments survive from a start with parallel spins.", "The band gap is indirect, from Γ to a point near k = (0, 0, 0.22). At their nearest, the two edges' k-points lie 0.11 Å⁻¹ apart. The least direct gap lies at Γ. Here k is in the reciprocal axes of the conventional cell.", "At its size, the gap in r²SCAN+rVV10 is typically 20 to 40% too narrow, by our tests, and can be under half the real one."], "on_the_method": {"known_error": "On compounds with a large volume per atom in our tests, it missed measured formation enthalpies by 0.06 eV per atom and volumes by 1.7% on average. Its competing phases and elements may have used any of our builds. Put on one zero, their energies agreed within 0.13 meV per atom in nine of ten, but about one magnetic run in fifty ended in another state."}}, "run_times": {"relaxation_and_ground_state": ["The learned potential PET-MAD, first guess at the structure, which DFT may not use (64 atoms): 13 s on 4 vCPUs (AMD EPYC).", "r²SCAN+rVV10 single point, 3 runs (64 atoms): from 16 s (4 k-points) to 41 s (24 k-points) on 16 vCPUs, summing to 81 s.", "r²SCAN+rVV10 relaxation (64 atoms, 4 k-points, 6 steps): 82 s on 16 vCPUs (Intel Xeon).", "r²SCAN+rVV10 single point with band energies, 2 runs (64 atoms, 4 k-points): 28 s (bands at 15 k-points) and 2.1 min (bands at 43 k-points) on 16 vCPUs.", "r²SCAN+rVV10+SOC single point with band energies (64 atoms, 4 k-points, bands at 12 k-points): 93 s on 16 vCPUs (AMD EPYC).", "Together these used 1.8 vCPU-hours."]}}